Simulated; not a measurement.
{"subject": "Diffusion of one Mn adatom on Si(100)-(2×1), with one OH and one H on each dimer, and every OH on the same side of the row", "series": ["Adatoms on Si(100)-(2×1), with one OH and one H on each dimer, and every OH on the same side of the row, in which the adatom changes"], "substrate": "The cell has H₂₄O₄Si₅₆ and one adatom, in 10.87 × 10.87 Å at 90°, and is 26.5 Å high. The slab was cut from the bulk crystal, with 7 atomic layers and an H-capped back. The lowest 2 layers and their H are held. The best arrangements from annealing with the learned potential PET-MAD-S were at most 0.01 eV lower in DFT. Its lattice constants are r²SCAN+rVV10's. The clean slab was relaxed in each semilocal method, also from one random shake, which found nothing lower by over 0.02 eV.", "method": {"r²SCAN+rVV10": "Plane-wave PAW in the DFT code, with a cutoff of 570 eV (the middle of a smooth one), 2 × 2 k-points shifted off Γ, Gaussian smearing of 0.01 eV extrapolated to zero, and a dipole correction. Spin is collinear, with a free moment. Each site and saddle is converged to 0.03 eV/Å on DFT's own forces, and each saddle's DFT curvature along its path is negative or nearly zero, unless a doubt says otherwise. Forces had an SCF tolerance of 1e-6 eV an atom, which is looser than the default. Each energy had the default, and the program's search for lower electronic states.", "rev-vdW-DF2": "Converged in the same way in the same cell, with a cutoff of 510 eV. Its points began at r²SCAN+rVV10's, and it had no search of its own for other sites or paths.", "PBEsol": "Converged in the same way in the same cell, with a cutoff of 510 eV. Its points began at r²SCAN+rVV10's, and it had no search of its own for other sites or paths.", "HSE06+D3(BJ)": "Single points on r²SCAN+rVV10's structures, at 510 eV, with the search for lower electronic states. D3 has its published weights, under which its coefficients can jump along a path, so the barriers are HSE06's without it. Only each route's highest saddle was repeated.", "search": "The learned potential PET-OMat-S v1.0.0, corrected to this case's 877 r²SCAN+rVV10 points, proposed the structures. From 25 unlike places it found 41 sites and traced 204 paths between sites. Exchange with the surface's atoms isn't covered. Every energy here is DFT's, but which sites a saddle joins, and the stability of each point in other directions, rest on that corrected potential. Two uncorrected potentials also relaxed starts on and between the surface's caps. DFT tried 3 proposals of theirs, which gave a site under the lowest until then. Routes that stop at a minimum beneath the surface weren't sought.", "left_out": "The energies have no zero-point or thermal part, and no spin–orbit coupling. The cell is neutral, and the surface has no defects but those named."}, "known_errors": ["Against 87 measured barriers on flat faces, mostly of metals, r²SCAN+rVV10's median error is 26% (0.08 eV), more often too high than too low, which misses our mark of 20%. Between cases that share an adatom or a substrate and differ by over 0.1 eV, it has the right order in 169 of 186 pairs, with a mean error of 47% of the mean difference. The measurements have errors too, and those of different laboratories sometimes differ severalfold. Only 9 of them aren't on metals (Ge(001), Si(001), TiO2(110), graphene), and there the median error is 31% (0.09 eV), or 26% in PBEsol.", "Against 26 measured adsorption energies of metal atoms, nearly all on metals, r²SCAN+rVV10's median error is 26% (0.53 eV; always guessing the measured median gives 15%), and it binds too strongly in 21. That misses our mark of 10%.", "A harder search from other starts, begun on another potential, was made for 19 random cases of this sort (4 slower ones, on the less symmetric faces above all, had not ended, and may do worse). It changed 1 of 18 barriers by over 0.03 eV (+0.12 eV), and 3 more had a value in only one of the searches. Rearranged structures are only met by chance, and it met one over 0.1 eV below the usual search's lowest in 4 of those cases. In one its lowest site was 0.1 eV (3%) lower.", "Thicker or wider slabs of this sort weren't tried with an adatom."], "meanings": "An adsorption energy is from the clean slab and the free atom, and is negative where the atom binds. A barrier for hopping is the highest saddle on the lowest route that was found from the adatom's lowest site to a copy of it, less that site's energy. A structure counts as rearranged, and not as a site, if an atom of the slab has left its place, or if the adatom lies over 2 Å below where it would touch the slab from above (by covalent radii). The capping O isn't counted in that height, so a site may lie between the caps or under them. At a site no such O has come off the slab. Hydrogen isn't counted in that height, and at a site the hydrogens may have turned, and one may have left its atom, by up to 4.2 Å.", "doubts": ["Some of these results are doubtful; see the notes after them."], "energies_eV": {"adsorption energy at the search's lowest site": {"r²SCAN+rVV10": -1.35, "rev-vdW-DF2": -1.822, "PBEsol": -2.731, "HSE06+D3(BJ)": -0.076}, "adsorption energy in a structure with a surface bond to H opened": {"r²SCAN+rVV10": -2.527, "rev-vdW-DF2": -2.256, "PBEsol": -2.431}, "adsorption energy in the rearranged structure": {"r²SCAN+rVV10": -1.618}}, "not_found": ["r²SCAN+rVV10 has no barrier for hopping in the easiest direction, as its search ended with no route whose site and highest saddle it had both matched to converged ones."], "agreement_between_methods": ["The adsorption energy spans 2.655 eV among these 4 methods, or 178% of their mean size.", "The adsorption energy in a structure with a surface bond to H opened spans 0.271 eV among these 3 methods, or 11% of their mean size.", "They agree on the sign of each energy that more than one of them gives."], "sites_and_saddles_in_r²SCAN+rVV10": {"lowest site": {"nearest_neighbours_A": "1 Si at 2.13, 1 Si at 2.30, 1 Si at 2.31, 1 Si at 2.42, 1 Si at 2.44, 1 Si at 2.50, 1 Si at 2.51", "height_over_the_clean_slab's_outermost_atom_A": -2.19, "most_displaced_atom_of_the_slab_but_any_H_that_keeps_its_bond": "O, by 0.62 Å", "adatom's_Bader_charge_e": 0.01, "adatom's_Hirshfeld_moment_muB": 2.27, "cell's_moment_muB": 3.0, "highest_filled_and_lowest_empty_level_at_the_sampled_k_points_from_the_vacuum_eV": {"r²SCAN+rVV10": [-4.37, -3.67], "HSE06+D3(BJ)": [-4.64, -3.38]}, "atoms_around_the_adatom_A": "Mn 0.00 0.00 0.00; Si -1.32 1.27 -1.10; Si 0.72 2.15 0.37; Si -2.17 -0.74 0.32; Si 1.55 -1.57 -0.98; Si 0.16 -0.18 -2.43; Si 2.47 0.22 0.27; Si -0.26 -2.48 0.25; H 0.11 -2.98 1.61; H 2.99 -0.17 1.61; O 0.53 2.84 1.86; O -2.97 -0.61 1.79; H -2.49 -0.16 2.49"}, "rearranged structure": {"energy_over_the_lowest_site_eV": -0.268, "place": "beneath the surface", "nearest_neighbours_A": "1 Si at 2.22, 1 Si at 2.26, 1 Si at 2.32, 1 Si at 2.33, 1 Si at 2.48", "height_over_the_clean_slab's_outermost_atom_A": -3.52, "most_displaced_atom_of_the_slab_but_any_H_that_keeps_its_bond": "Si, by 0.38 Å", "adatom's_Bader_charge_e": 0.17, "adatom's_Hirshfeld_moment_muB": 2.34, "cell's_moment_muB": 3.0, "highest_filled_and_lowest_empty_level_at_the_sampled_k_points_from_the_vacuum_eV": {"r²SCAN+rVV10": [-4.29, -3.45]}, "atoms_around_the_adatom_A": "Mn 0.00 0.00 0.00; Si -1.08 1.07 1.61; Si 1.12 -1.12 1.61; Si 1.45 1.41 -1.14; Si -1.40 -1.46 -1.17; Si 0.01 0.00 -2.48; Si -2.68 -0.04 0.30; Si 0.04 2.70 0.35; Si -0.01 -2.72 0.34; Si 2.72 0.01 0.34; H 1.27 -1.28 3.08; O -1.36 1.38 3.20"}, "structure with a surface bond to H opened": {"found": "Apart from the search, by a relaxation that began with the atom inside such a bond. Here one O–H bond has gone from 0.96 to 3.45 Å, with that H 1.66 Å from the adatom. Any other method relaxed this structure.", "nearest_neighbours_A": "1 H at 1.66, 1 O at 1.90, 1 O at 2.21", "height_over_the_clean_slab's_outermost_atom_A": 0.47, "most_displaced_atom_of_the_slab_but_any_H_that_keeps_its_bond": "H, by 2.81 Å, with its neighbours 1 Mn at 1.66 Å", "adatom's_Hirshfeld_moment_muB": 4.76, "atoms_around_the_adatom_A": "Mn 0.00 0.00 0.00; H -0.14 1.04 1.28; O -0.53 -1.57 -0.94; O 1.80 0.81 -1.00; H 2.27 1.46 -0.46; Si -0.23 -2.13 -2.42; Si 2.45 0.50 -2.56; Si 0.68 -0.42 -3.79; H -3.59 1.18 -1.09; H -0.88 3.89 -1.09"}}, "clean_surface": {"band_edges_on_a_Γ_centred_2x2_mesh_from_the_vacuum_eV": {"r²SCAN+rVV10": [-4.86, -3.55], "HSE06+D3(BJ)": [-5.15, -3.41]}, "the_same_at_the_k_points_of_the_adatom's_runs,_which_can_miss_the_edges": {"r²SCAN+rVV10": [-4.92, -3.38], "HSE06+D3(BJ)": [-5.21, -3.23]}}, "free_atom": {"moment_muB": {"r²SCAN+rVV10": 5.0, "rev-vdW-DF2": 5.0, "PBEsol": 5.0, "HSE06+D3(BJ)": 5.0}}, "notes_on_the_results": {"doubts": ["The search's lowest site opens no bond of the surface's caps. A separate start, with the atom inside one of the surface's bonds to H, ended with one O–H bond open, 1.18 eV lower in r²SCAN+rVV10. So any barriers are those of a metastable adatom (though in PBEsol the search's site stays the lower), and the barrier to that reaction wasn't calculated.", "The search in r²SCAN+rVV10 stopped at its limit of paths or time, with rival routes untraced, so a barrier may be too high.", "The search met a structure in which the atom has gone beneath the surface, or displaced or reacted with its atoms, and which is 0.27 eV lower in r²SCAN+rVV10. So any barriers are those of a metastable adatom, and the barrier to that structure, which wasn't calculated, may be lower.", "At the lowest site the atom lies within the top layers, with six or more of their atoms around it, so it is no ordinary adatom."]}, "run_times": ["r²SCAN+rVV10 relaxation of a clean slab (84 atoms): 84 s on 16 vCPUs (AMD EPYC).", "search for sites and paths on the learned potential PET-OMat-S v1.0.0 (85 atoms): 2,586 s on 8 vCPUs (AMD EPYC).", "r²SCAN+rVV10 single points that steer the search in the DFT code, 153 runs (85 atoms): 61 to 597 s each on 16 vCPUs (AMD EPYC, AMD EPYC 9755, Intel Xeon, Intel Xeon 6975P-C, Intel Xeon Platinum 8259CL, Intel Xeon Platinum 8488C).", "search for sites and paths on the learned potential PET-OMat-S v1.0.0, corrected to the DFT points so far, 18 runs (85 atoms): 1,976 to 10,228 s each on 16 vCPUs (AMD EPYC, Intel Xeon).", "r²SCAN+rVV10 points that settle a minimum, and its search for lower states, in the DFT code, 24 runs (85 atoms): 371 to 1,871 s each on 16 vCPUs (AMD EPYC, AMD EPYC 9755, Intel Xeon, Intel Xeon 6975P-C, Intel Xeon Platinum 8259CL).", "r²SCAN+rVV10 points that settle a saddle, and its search for lower states, in the DFT code, 32 runs (85 atoms): 118 to 4,276 s each on 16 vCPUs (AMD EPYC, AMD EPYC 9755, Intel Xeon, Intel Xeon 6975P-C).", "search for sites between the caps, on the learned potential PET-OMat-S v1.0.0 (85 atoms): 105 s on 16 vCPUs (Intel Xeon).", "search for sites between the caps, on the learned potential PET-MAD-S v1.6.0 (85 atoms): 126 s on 16 vCPUs (Intel Xeon).", "r²SCAN+rVV10 single points that steer the search in the DFT code, 20 runs (85 atoms): 11 to 21 s each on one H100.", "r²SCAN+rVV10 points that settle a minimum, and its search for lower states, in the DFT code, 5 runs (85 atoms): 48 to 87 s each on one H100.", "r²SCAN+rVV10 points that settle a saddle, and its search for lower states, in the DFT code, 7 runs (85 atoms): 35 to 76 s each on one H100.", "r²SCAN+rVV10 single point of a clean slab, with the search for lower states, in the DFT code (84 atoms): 50 s on 16 vCPUs (AMD EPYC).", "r²SCAN+rVV10 states of a free atom in the DFT code (1 atoms): 38 s on 8 vCPUs (AMD EPYC).", "r²SCAN+rVV10 single point of a clean slab, for its band edges, in the DFT code (84 atoms): 11 s on one H200.", "rev-vdW-DF2 relaxation of a clean slab, 2 runs (84 atoms): 27 to 84 s each on 16 vCPUs (AMD EPYC).", "rev-vdW-DF2 points that settle a minimum, and its search for lower states, in the DFT code, 2 runs (85 atoms): 27 to 67 s each on one H100.", "PBEsol relaxation of a clean slab, 2 runs (84 atoms): 25 to 59 s each on 16 vCPUs (AMD EPYC, Intel Xeon).", "PBEsol points that settle a minimum, and its search for lower states, in the DFT code, 2 runs (85 atoms): 38 to 40 s each on one H100.", "rev-vdW-DF2 single point of a clean slab, with the search for lower states, in the DFT code (84 atoms): 55 s on 16 vCPUs (AMD EPYC).", "rev-vdW-DF2 states of a free atom in the DFT code (1 atoms): 78 s on 8 vCPUs (Intel Xeon).", "PBEsol single point of a clean slab, with the search for lower states, in the DFT code (84 atoms): 62 s on 16 vCPUs (AMD EPYC).", "PBEsol states of a free atom in the DFT code (1 atoms): 24 s on 8 vCPUs (Intel Xeon).", "HSE06+D3(BJ) single point of a clean slab, with the search for lower states, in the DFT code (84 atoms): 31 s on one H100.", "HSE06+D3(BJ) states of a free atom in the DFT code (1 atoms): 58 s on 8 vCPUs (Intel Xeon).", "HSE06+D3(BJ) single point of a clean slab, for its band edges, in the DFT code (84 atoms): 13 s on one H100.", "HSE06+D3(BJ) single points, with the search for lower states, in the DFT code (85 atoms): 38 s on one H100."]}